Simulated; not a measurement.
{"property": "how strain changes a point defect's energies", "host": "fcc Au", "formula": "Au", "defect": "Al on a site of Au", "symbol": "Al_Au", "method": "Plane-wave PAW DFT, in a supercell of 108 sites with 6×6×6 k-points, Methfessel–Paxton smearing of 0.2 eV and the defect's own symmetry, at 0 K and without vibrations, dispersion or spin–orbit coupling. It started on that site and was rattled and relaxed, and no other site was searched. PBEsol relaxed the atoms to 0.005 eV/Å without strain, and to 0.01 at each strain of the series. r²SCAN and RPBE each moved the atoms again, without strain. Each method has its own lattice and elastic constants, and its cutoff's middle is 390 eV in PBEsol, 450 eV in r²SCAN and 390 eV in RPBE. Each relaxed cell was searched for lower electronic states of that symmetry. A strained one starts from the unstrained structure and magnetic order, so another form may come lower under strain. Dipoles come from the stress less the perfect supercell's, averaged over the defect's own symmetry.", "known_error": "On about 4×4×4 k-points the main method (PBEsol, or RPBE in Fe, Co and Ni) missed 63 measured volumes of solutes and vacancies in elemental metals by just over 25% of their mean size on average, with every clear sign right, which narrowly fails a mark that was set beforehand. It was worst in iron and for both vacancies that were checked, whose contractions came out about twice the measured ones. No compound was checked. The series' departures from straight lines depend on the k-mesh, and are unsure.", "definitions": "Strain and stress are positive in tension. The conventional cell's a lies along x and its b in the plane of x and y, and tensors are listed as xx, yy, zz, yz, xz and xy. The elastic dipole is minus the formation energy's slope in the strain, with the atoms' chemical potentials fixed. The relaxation volume is that energy's slope in the pressure, where 1 Å³ is 6.24 meV/GPa. It's the crystal's change of volume at a fixed number of sites. An atom's listed neighbours are only its nearest, and may leave out bonds that are over about a tenth longer. Under biaxial strain the crystal is a film on the named plane with a free face, and under uniaxial stress a bar along the named direction with free sides, both by linear elasticity.", "notes": [], "host_crystal": {"space_group": "Fm-3m", "a_b_c_Å": {"PBEsol": [4.083, 4.083, 4.083], "r²SCAN": [4.124, 4.124, 4.124], "RPBE": [4.198, 4.198, 4.198]}, "volume_per_atom_Å3": {"PBEsol": 17.01, "r²SCAN": 17.54, "RPBE": 18.5}, "bulk_modulus_GPa": {"PBEsol": 175, "r²SCAN": 154, "RPBE": 121}, "elastic_constants_in_PBEsol_GPa": {"C11": 193, "C12": 166, "C44": 34}}, "structure_in_PBEsol": {"point_group_within_0.04_Å": "m-3m", "in_words": "One Al has 12 Au at 2.84 Å, and lies on a site of Au, which in the perfect crystal has 12 neighbours at a mean 2.89 Å.", "nearest_atoms_Å": ["Al 0.00 0.00 0.00", "Au 2.01 2.01 0.00", "Au 2.01 0.00 2.01", "Au 2.01 0.00 -2.01", "Au -2.01 2.01 0.00", "Au -2.01 -2.01 0.00", "Au 0.00 -2.01 -2.01", "Au -2.01 0.00 2.01", "Au 0.00 2.01 2.01", "Au 0.00 -2.01 2.01", "Au 2.01 -2.01 0.00", "Au -2.01 0.00 -2.01", "Au 0.00 2.01 -2.01"]}, "Bader_charges_and_volumes_in_PBEsol": "Al +1.76 e and 7.6 Å³", "elastic_dipole_eV": {"PBEsol": [-2.2, -2.2, -2.2, 0.0, 0.0, 0.0], "r²SCAN": [-2.8, -2.8, -2.8, 0.0, 0.0, 0.0], "RPBE": [-2.5, -2.5, -2.5, 0.0, 0.0, 0.0]}, "relaxation_volume_Å3": {"PBEsol": -2.0, "r²SCAN": -2.9, "RPBE": -3.3}, "slopes_of_the_formation_energy": {"meV_per_%_of_biaxial_strain": {"(1 1 1)": {"PBEsol": 14, "r²SCAN": 15, "RPBE": 15}}, "meV_per_%_of_strain_under_uniaxial_stress": {"[1 0 0]": {"PBEsol": 2, "r²SCAN": 2, "RPBE": 2}}}, "agreement_of_the_methods": "Each of the defect's volumes and slopes has 3 methods. Of the 2 that aren't close to zero, they agree on every sign, and their range is a median 23% of the largest size.", "series_in_PBEsol": {"hydrostatic_pressure": {"volume_change_%": [-1.5, 0.0, 1.5], "pressure_GPa": [2.75, 0.0, -2.5], "defect": {"change_in_formation_energy_meV": [-35, 0, 31], "mean_distance_from_Al_to_its_12_nearest_Au_Å": [2.829, 2.843, 2.857]}}, "biaxial_strain_on_(1 1 1)": {"strain_%": [-2.0, -1.0, 0.0, 1.0, 2.0], "stress_GPa": [-4.1, -1.83, 0.0, 1.45, 2.59], "volume_change_per_unit_strain": 0.62, "defect": {"change_in_formation_energy_meV": [-79, -42, 0, -12, -19], "mean_distance_from_Al_to_its_12_nearest_Au_Å": [2.832, 2.837, 2.843, 2.849, 2.855]}}, "uniaxial_stress_along_[1 0 0]": {"strain_%": [-1.0, 0.0, 1.0], "stress_GPa": [-0.35, 0.0, 0.42], "volume_change_per_unit_strain": 0.07, "defect": {"change_in_formation_energy_meV": [-7, 0, -3], "mean_distance_from_Al_to_its_12_nearest_Au_Å": [2.842, 2.843, 2.844]}}}, "run_times": ["PBEsol relaxation, in the DFT code (108 atoms): 40 s on 32 vCPUs (AMD EPYC).", "PBEsol relaxation and search for lower states of the perfect supercell, in the DFT code (108 atoms): 96 s on 32 vCPUs (Intel Xeon).", "PBEsol relaxation and search for lower states, in the DFT code (108 atoms): 213 s on 32 vCPUs (AMD EPYC).", "PBEsol relaxations and searches for lower states under strain of the perfect supercell, in the DFT code, 3 runs (108 atoms): 174 to 736 s each on 32 vCPUs (AMD EPYC).", "PBEsol relaxations and searches for lower states under strain, in the DFT code, 3 runs (108 atoms): 273 to 1,359 s each on 32 vCPUs (AMD EPYC, Intel Xeon).", "r²SCAN relaxation and search for lower states of the perfect supercell, in the DFT code (108 atoms): 199 s on 32 vCPUs (AMD EPYC).", "r²SCAN relaxation and search for lower states, in the DFT code (108 atoms): 296 s on 32 vCPUs (AMD EPYC).", "RPBE relaxation and search for lower states of the perfect supercell, in the DFT code (108 atoms): 80 s on 32 vCPUs (AMD EPYC).", "RPBE relaxation and search for lower states, in the DFT code (108 atoms): 422 s on 32 vCPUs (Intel Xeon)."]}